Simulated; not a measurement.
{"formula": "Ca2Rh3PtSb4", "space_group": "P-4m2", "property": "orbital make-up of the electronic states", "method": {"name": "r²SCAN, with Löwdin's projections of the states", "program": "our DFT code", "known_error": "In our tests on 61 crystals, our DFT code and VASP agreed within 0.05 eV on a centre and 1 point on a share nine times in ten, but another choice of orbitals often changes a share by 10 to 60% of itself, and typically moves a centre by 0.1 eV, or by 0.3 for an early metal's d and 0.7 for a metal's p."}, "notes": ["Our DFT code projects the states on free atoms' orbitals, made orthogonal by Löwdin's method, and our own script averages over energy, so counts and shares are approximate.", "A shell's centre is the mean energy of the middle 80% of its filled states, over all its element's atoms, and its marks are the means around their 10% and 90% points. Its count includes its share of the bonds, so a formally empty shell has one too.", "Energies are from the Fermi level, and states are counted down to −12 eV, or −17 for Sb 5s and Sb 5p. A shell may have gaps between its marks, so its centre is a mean and needn't be a level. Weight in a distant band can pull a mark far out, and the centre too.", "Densities of states are of both spins, and are converged to about 5%, except beside narrow peaks and in dips. Those at the Fermi level are averaged over about 0.1 eV, so beside a steep edge they take in its tail.", "The rest of the states lies in shells that aren't named, such as most elements' outer s, or in no orbital, as between the atoms. Most metals' empty p shells aren't projected on, so their neighbours' counts and shares take in part of that weight.", "The empty d shell of Ca is projected on for the shares, and not for the counts.", "The d shell of Ca is wide enough to take in part of the neighbours' states, so its weight at the Fermi level can be too high.", "These states are calculated without spin–orbit coupling, which would split Pt 5d and Sb 5p."], "values": {"filled_shells": {"Rh 4d": {"electrons_per_atom": 8.6, "centre_eV": -2.65, "lower_mark_eV": -4.8, "upper_mark_eV": -1.0}, "Pt 5d": {"electrons_per_atom": 9.2, "centre_eV": -3.68, "lower_mark_eV": -5.3, "upper_mark_eV": -1.8}, "Sb 5s": {"electrons_per_atom": 1.6, "centre_eV": -10.24, "lower_mark_eV": -11.6, "upper_mark_eV": -5.0}, "Sb 5p": {"electrons_per_atom": 3.6, "centre_eV": -3.91, "lower_mark_eV": -6.0, "upper_mark_eV": -0.8}}, "states_at_the_fermi_level_per_eV_per_atom": 0.51, "mean_states_per_eV_per_atom_in_ranges_from_the_fermi_level": {"−1.5 to 0 eV": 0.59, "−0.3 to 0 eV": 0.55, "0 to 0.3 eV": 0.53, "0 to 1.5 eV": 0.39}, "shares_at_the_fermi_level_percent": {"Rh 4d": 36, "Sb 5p": 31, "Ca 3d": 13, "Pt 5d": 8, "Sb 5s": 4, "the rest": 8}, "states_at_the_fermi_level_per_eV_per_atom_of_its_element": {"Ca 3d": 0.32, "Rh 4d": 0.6, "Pt 5d": 0.41, "Sb 5s": 0.051, "Sb 5p": 0.39}}, "structure": {"cell": {"a": 4.559, "c": 10.405}, "sites": [["Ca", "2g", 0, 0.5, 0.2455], ["Rh", "1a", 0, 0, 0], ["Rh", "2g", 0, 0.5, 0.6224], ["Pt", "1b", 0.5, 0.5, 0], ["Sb", "1c", 0.5, 0.5, 0.5], ["Sb", "1d", 0, 0, 0.5], ["Sb", "2g", 0, 0.5, 0.8691]], "relaxed_in": "r²SCAN", "starting_structure": "a calculated one from the Alexandria database"}, "ground_state": {"method": "r²SCAN", "program": "our DFT code", "energy_above_hull_meV_per_atom": 87, "magnetic_order": "none"}, "notes_on_the_results": {"notes": ["Within 1.5 eV of the Fermi level the density of states, per eV and atom and averaged over about 0.1 eV, is highest (0.76) at −0.40 eV. Within 1.5 eV of the Fermi level it is lowest (0.25) at +1.20 eV."]}, "run_times": {"this_property": ["Our DFT code, r²SCAN single point with density of states, 2 runs (10 atoms, 256 k-points, 1,575-point k-mesh for the density of states): 54 to 62 s each on 16 vCPUs (Intel Xeon).", "Of these, the runs added for the analysis of the shells (methods run: r²SCAN) used 17 vCPU-minutes.", "Of these, the runs added for the analysis of the Fermi level (methods run: r²SCAN) used 14 vCPU-minutes.", "A calculation may also rest on runs that weren't added for it."]}}